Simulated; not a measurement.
{"formula": "Hf5FeRu4", "space_group": "P4/mmm", "property": "magnetic ground state among collinear orders", "method": {"name": "r²SCAN", "program": "dft", "known_error": "On metals of V to Ni other than oxides and halides in our tests, it told rightly whether a magnet has a net moment or is an antiferromagnet in 82 of 96, made strong magnets' net moments 14% too large on average, and gave moments to 13 of 22 that have no magnetic order. Its competing phases and elements may have used any of our builds. Put on one zero, their energies agreed within 0.13 meV per atom in nine of ten, but about one magnetic run in fifty ended in another state."}, "notes": ["The moments are spins alone, and a site's is that within a sphere whose radius is about 0.4 of its atom's shortest bond.", "A label such as Hf3 counts that element's sites, in the structure's order.", "The values with spin–orbit coupling rest on a further run, with no atom moved and the spins started along c. All the others leave it out.", "r²SCAN puts the magnetic metals Cr, Fe and Co too low in energy beside many of their compounds, so one that has been made can seem unstable, most of all where that element is among its competing phases.", "Plain r²SCAN's moments in the antiferromagnetic metals that we tested were about right where the measured ones are large, but 1 to 2 μB too high where those are about 2 μB or less. Plain r²SCAN also gives moments, small or large, to many metals that have no magnetic order."], "caution": "Some of these results are doubtful; see the notes after them.", "values": {"magnetic_order": "antiferromagnetic", "kind_of_order_is_decided_in_this_method": true, "net_moment_μB_per_formula_unit": 0.0, "site_moments_μB": {"Hf3": [0.16, -0.16], "Fe": [1.17, -1.17], "Ru2": [0.03, -0.03]}, "with_spin_orbit": {"sizes_of_spin_moments_μB": {"Hf": {"from": 0.0, "to": 0.16}, "Fe": 1.21}}, "without_it_on_the_same_k_points": {"sizes_of_spin_moments_μB": {"Hf": {"from": 0.0, "to": 0.16}, "Fe": 1.21}}, "list_of_orders": [{"order": "the ground state's order (spins opposed in none of the Fe–Fe pairs at 3.22 Å and all at 16.04 Å)", "energy_meV_per_magnetic_atom": -3.2}, {"order": "spins opposed in none of the Fe–Fe pairs at 3.22 Å and half at 16.04 Å", "energy_meV_per_magnetic_atom": -1.2}, {"order": "parallel spins", "energy_meV_per_magnetic_atom": 0}, {"order": "spins opposed in half of the Fe–Fe pairs at 3.22 Å and all at 16.04 Å (0.9 μB on Fe)", "energy_meV_per_magnetic_atom": 31}, {"order": "spins opposed in all of the Fe–Fe pairs at 3.22 Å and all at 16.04 Å (0.5 μB on Fe)", "energy_meV_per_magnetic_atom": 80}]}, "structure": {"cell": {"a": 3.216, "c": 16.038}, "sites": [["Hf", "1a", 0, 0, 0], ["Hf", "2g", 0, 0, 0.2024], ["Hf", "2g", 0, 0, 0.4044], ["Fe", "1d", 0.5, 0.5, 0.5], ["Ru", "2h", 0.5, 0.5, 0.1008], ["Ru", "2h", 0.5, 0.5, 0.3022]], "relaxed_in": "r²SCAN", "starting_structure": "a calculated one from the Alexandria database"}, "ground_state": {"method": "r²SCAN", "program": "dft", "energy_above_hull_meV_per_atom": 13}, "notes_on_the_results": {"notes": ["By their coarse meshes of k-points, the list's energies can be several meV off.", "Spins are parallel out to 14.38 Å, and opposed in all of the Fe–Fe pairs at 16.04 Å and in none at 16.08 Å. The spins form alternating (001) layers, 16.0 Å apart.", "This is the lowest state found from 14 collinear starts. The list's distances and energies, per Fe, are from rougher runs with fewer k-points, on the structure relaxed from parallel spins. With the full k-points, and relaxed only where that promised a gain, this state lies 4.6 meV per Fe below parallel spins. Relaxing this order promised next to no gain, so its structure is the one to which the parallel start relaxed. The list leaves out further states, from +31 up."]}}